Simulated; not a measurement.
{"formula": "Li2AgPaS4", "space_group": "P2/m", "property": "refractive index and optical absorption", "method": {"name": "r²SCAN by independent particles, moved to HSE06's gap, without excitons, local fields, phonons or spin–orbit coupling", "program": "dft", "known_error": "In our tests on 54 crystals with direct gaps over 1.2 eV, it missed the refractive index measured below the gap by 3% on average, while Abbe numbers were about a quarter too high, and absorption near the edge was often only half the measured."}, "notes": ["The onsets share the error of HSE06's gap. In our three tests on gaps that end in an empty f level, HSE06 without spin–orbit coupling lay 0 to 1.1 eV above the measured optical gap.", "Coordinates of k are in the reciprocal axes of the conventional cell.", "The remaining notes are on the crystal's structure and ground state.", "Few compounds of Pa have been made, so a missing competing phase is likelier than usual.", "r²SCAN puts Cu's and Ag's filled d levels too high, so such a compound's gap is typically 0.6 to 1.1 eV too narrow, and can close.", "With spin–orbit coupling a gap in r²SCAN is usually too narrow, so it needn't be nearer the real one than the gap without."], "caution": "Some of these results are doubtful; see the notes after them.", "structure": {"cell": {"a": 6.35, "b": 3.998, "c": 6.508, "beta": 107.31}, "sites": [["Li", "1a", 0, 0, 0], ["Li", "1e", 0.5, 0.5, 0], ["Ag", "1f", 0, 0.5, 0.5], ["Pa", "1g", 0.5, 0, 0.5], ["S", "2m", 0.2613, 0, 0.7556], ["S", "2n", 0.265, 0.5, 0.2529]], "relaxed_in": "r²SCAN", "starting_structure": "a calculated one from the Alexandria database"}, "values": {"refractive_index_at_long_wavelengths": 2.62, "electronic_permittivity": 6.88, "refractive_index_at_589_nm": 3.1, "refractive_index_at_589_nm_by_polarisation": {"at 30° from c": 2.78, "along b": 3.14, "at 13° from a": 3.39}, "birefringence_at_long_wavelengths": 0.342, "birefringence_at_589_nm": 0.611, "abbe_number": null, "onset_of_direct_absorption_at_1_per_μm_eV": 1.84, "onset_above_band_gap_eV": 0.38, "onset_of_direct_absorption_at_10_per_μm_eV": 2.19, "direct_absorption_at_589_nm_per_μm": 8.4, "efficiency_of_an_ideal_solar_cell_0.5_μm_thick_by_direct_absorption_percent": 23.6}, "ground_state": {"method": "r²SCAN", "program": "dft", "energy_above_hull_meV_per_atom": 30, "magnetic_order": "none"}, "notes_on_the_results": {"notes": ["Every transition is moved up by 0.89 eV, which makes the least direct gap 1.48 eV, as in HSE06. The band gap in HSE06 is 1.45 eV, and without phonons nothing is absorbed between the two.", "The transition across r²SCAN's least direct gap, at the zone-boundary point k = (0.5, 0.5, −0.5), is weak: its Kane energy 2|p|²/m is 0.04 eV, as a mean over polarisations. No transition at that point up to 3.0 eV higher has a mean Kane energy of 1 eV.", "Direct absorption that is under 1 per μm, but can still matter in a thick piece, begins at the least direct gap of 1.48 eV.", "Some polarisation reaches 1 per μm at 1.55 eV, and at 1.98 eV all of them do, a spread of 0.43 eV. The first polarisation lies at 23° from a and the last perpendicular to the ab plane, 66° apart. In between, the strongest absorption falls back to 1.4 per μm, at 1.78 eV.", "Up to 8 eV, the mean ε₂, smoothed by 0.1 eV, has peaks of 4.5 at 2.8 eV, 6.1 at 5.5 eV, 6.7 at 6.1 eV and 7.5 at 7.5 eV.", "Light of 589 nm lies above the direct gap, so the index there is the real part of a complex one, which we haven't tested and which can change fast with the wavelength. The mean index doesn't rise from 656 nm to 486, where it is 3.11 and 2.90, so it has no Abbe number.", "Sunlight (AM1.5G) offers 30.7 mA/cm² above the band gap of 1.45 eV, of which a film 500 nm thick on a mirror, with no reflection at its front, absorbs 22.4. With only the radiative loss of a perfect absorber with that gap, a film's efficiency would be 23.6%. That is as uncertain as the absorption near the edge.", "The shift exceeds the gap that it corrects, so the strength of the absorption near the edge is uncertain. If p, d or f levels of Pa form a band edge, spin–orbit coupling mixes them, which can brighten a weak or forbidden transition, though not one that parity forbids, and can shrink the spread between polarisations. r²SCAN misplaces the f levels of Pa, so the transitions from or to them are unreliable.", "Spin–orbit coupling, which is left out, narrows the least direct gap by 0.15 eV, and may move the onsets by as much."]}, "run_times": {"this_property": ["HSE06 single point with band energies (8 atoms, 96 k-points, bands at 5 k-points): 99 s on 16 vCPUs (Intel Xeon).", "r²SCAN single point with independent-particle optics (8 atoms, 210 k-points, 105-point k-mesh for the optics, 75 bands, k·p interpolation between the k-points): 91 s on 4 vCPUs (Intel Xeon).", "r²SCAN single point with independent-particle optics (8 atoms, 210 k-points, 1 k-point for the optics, 24 empty bands): 42 s on 4 vCPUs (Intel Xeon).", "Together these used 35 vCPU-minutes."]}}